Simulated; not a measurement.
{"formula": "NiRuPt6", "space_group": "C2/m", "property": "Mössbauer parameters", "of": {"nucleus": "99Ru"}, "method": {"name": "r²SCAN", "program": "dft", "known_error": "In our tests its isomer shifts missed 11 measured ones by 0.06 mm/s on average, of a range of 1.9."}, "notes": ["The parameters are for atoms at rest. Velocities are for the γ ray of 89.4 keV. The coupling is eQVzz, for the excited level's tabulated quadrupole moment Q of +231 mb (Stone, IAEA, INDC(NDS)-0833, 2021).", "The hyperfine field rests on the calculated magnetic order, leaves out its orbital and dipolar parts, which can be as large, and isn't given as a value. In our tests on two oxides, with parallel spins, it was 0.9 and 2.9 times the measured one.", "The isomer shift is against Ru metal, from the density at the nucleus by a straight line that is fitted to the measured shifts of 11 sites. Four of those are complex ions, which we calculated in salts of our own choice. We haven't compared this nucleus's calculated couplings with measured ones.", "Spin–orbit coupling is left out, which can move the gradients at and beside Pt. In our tests it moved some heavy elements' by next to nothing, and Bi's in Bi₂Se₃ by over half.", "The gradients are those of the magnetic state, whose order, uneven filling of the orbitals or slight distortion can give a site a gradient or an asymmetry that the structure's symmetry forbids.", "The remaining notes are on the crystal's structure and ground state.", "The magnetic orders were compared without spin–orbit coupling, which is strong on Ru, and can change which is lowest.", "r²SCAN can give a metal moments that are too large, or that the real one lacks, and can choose the wrong order."], "structure": {"cell": {"a": 8.703, "b": 3.883, "c": 7.802, "beta": 116.91}, "sites": [["Ni", "2a", 0, 0, 0], ["Ru", "2c", 0, 0, 0.5], ["Pt", "4i", 0.2491, 0, 0.3715], ["Pt", "4i", 0.2531, 0, 0.8786], ["Pt", "4i", 0.5002, 0, 0.2499]], "relaxed_in": "r²SCAN", "starting_structure": "a calculated one from the Alexandria database"}, "values": {"sites": {"Ru": {"isomer_shift_mm_per_s": -0.4, "quadrupole_coupling_mm_per_s": 0.17, "Vzz_1e21_V_per_m2": 2.21, "asymmetry": 0.2, "Vzz_axis": "at 45° to its shortest bond (to Pt)", "contact_hyperfine_field_T": null}}}, "ground_state": {"method": "r²SCAN", "program": "dft", "energy_above_hull_meV_per_atom": 36, "magnetic_order": "ferromagnetic"}, "notes_on_the_results": {"notes": ["At Ru the calculation gives a contact hyperfine field of −39.0 T, counted as positive along the crystal's net spin moment.", "By Löwdin's projections, Ru's d orbitals hold 7.13 electrons, and dxy + dx²−y² − (dxz + dyz)/2 − dz² is +0.04, with z along the axis of Vzz. These counts move charge from anions to cations, so they compare only between sites with like neighbours, and to about 0.03 electron. A positive imbalance makes Vzz more positive, but uneven p orbitals, which aren't counted, often outweigh it."]}, "run_times": {"this_property": ["r²SCAN single point with electric field gradients, 2 runs (8 atoms, spin-polarised): 1.9 min (1,728 k-points) and 4.4 min (3,600 k-points) on 16 vCPUs (AMD EPYC).", "r²SCAN single point (8 atoms, 810 k-points, spin-polarised): 78 s on 16 vCPUs (AMD EPYC).", "Together these used 2.0 vCPU-hours."]}}